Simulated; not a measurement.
{"formula": "ZrIr", "space_group": "Pm-3m", "property": "relaxed structure and formation energy", "method": {"name": "r²SCAN", "program": "our DFT code", "known_error": "On alloys and other crystals with few anions or none in our tests, it missed measured formation enthalpies by 0.05 eV per atom and volumes by 1.5% on average. Its competing phases and elements may have used one too. Put on one zero, their energies agreed within 0.13 meV per atom in nine of ten, but about one magnetic run in fifty ended in another state."}, "notes": ["A learned potential took the relaxation's first steps, and DFT finished it. No distortion of lower symmetry was looked for, except any that an order of spins or orbitals brings, so the crystal may be unstable against one.", "The values with spin–orbit coupling rest on a further run, with no atom moved. All the others leave it out. In our tests on six compounds, our DFT code and VASP differed by 0.01 eV per atom on average in the coupling's effect on the formation energy.", "The hull is built from a list of measured and predicted phases of these elements, in the same method. Most of those were relaxed by a learned potential and then loosely by DFT, which in a few left the potential's cell as it was.", "In our tests the cohesive energies of 22 transition metals missed by 0.4 eV per atom on average, and a compound carries its elements' errors in proportion.", "The states at the Fermi level are averaged over about 0.1 eV.", "The formation energy is relative to ω-Zr (lower in r²SCAN than its usual form) and fcc Ir.", "A real form can lie above another if it is made at high pressure or temperature. DFT can also misrank two forms, as r²SCAN puts rutile above anatase, and hcp Co above bcc."], "caution": "Some of these results are doubtful; see the notes after them.", "structure": {"cell": {"a": 3.293}, "sites": [["Zr", "1a", 0, 0, 0], ["Ir", "1b", 0.5, 0.5, 0.5]], "relaxed_in": "r²SCAN", "before_relaxation": {"source": "a calculated one from the Materials Project", "space_group": "Pm-3m", "cell": {"a": 3.317}, "sites": [["Zr", "1a", 0, 0, 0], ["Ir", "1b", 0.5, 0.5, 0.5]]}}, "values": {"formation_energy_eV_per_atom": -0.843, "energy_above_hull_meV_per_atom": 129, "cohesive_energy_eV_per_atom": 7.25, "band_gap_eV": 0.0, "states_at_fermi_level_per_eV_per_atom": 0.86, "unenhanced_sommerfeld_coefficient_mJ_per_K2_per_mol_of_atoms": 2.04, "density_g_per_cm3": 13.18, "volume_Å3_per_atom": 17.86, "magnetic_order": "none", "list_of_orders": [{"order": "parallel spins", "energy_meV_per_magnetic_atom": -0.5}, {"order": "no moments", "energy_meV_per_magnetic_atom": 0}], "formation_energy_with_spin_orbit_eV_per_atom": -0.83, "band_gap_with_spin_orbit_eV": 0.0, "states_at_fermi_level_with_spin_orbit_per_eV_per_atom": 0.91, "dimensions_of_bonding": 3, "is_polar": false, "nearest_neighbours_Å": {"Zr–Ir": 2.85}, "neighbours": {"Zr": "8 Ir at 2.85 Å and 6 Zr at 3.29 Å", "Ir": "8 Zr at 2.85 Å and 6 Ir at 3.29 Å"}, "lowest_mixture_of_other_formulas": [{"formula": "Zr3Ir2", "space_group": "I4/mcm", "share_of_atoms": 0.625, "formation_energy_eV_per_atom": -0.84, "structure_is_by_analogy": true}, {"formula": "ZrIr2", "space_group": "I4_1/amd", "share_of_atoms": 0.375, "formation_energy_eV_per_atom": -0.863, "structure_is_from": "Alexandria"}], "energy_above_that_mixture_meV_per_atom": 5}, "measured": ["Measured: volume 18.26 Å³/atom (diffraction)."], "notes_on_the_results": {"notes": ["In a separate calculation of its elastic constants at 0 K, a strain lowered the structure's energy, so it came out mechanically unstable. These values are for it undistorted.", "The crystal lies 129 meV per atom above another structure of this formula, one from the Materials Project in space group Cmcm. That structure has a formation energy of −0.972 eV per atom and 18.3 Å³ per atom, and is listed with 8 atoms in its primitive cell. On its own mesh of k-points, that structure's gap is zero in r²SCAN.", "The relaxed crystal is itself among the listed phases, one from the Materials Project, and the Materials Project or the COD lists a sample in its space group.", "This is the lowest state found from six collinear starts. The list's distances and energies, per Ir, are from rougher runs with fewer k-points, on the structure relaxed from parallel spins. With the two compared states relaxed and with the full k-points, the lowest of them loses its moments."]}, "run_times": {"relaxation_and_ground_state": ["The learned potential PET-MAD, first guess at the structure, which DFT may not use (2 atoms): 11 s on 4 vCPUs (Intel Xeon).", "Our DFT code, r²SCAN single point, 13 runs: from 4 s (2 atoms, 256 k-points, spin-polarised) to 13 s (4 atoms, 1,024 k-points, spin-polarised, light settings) on 4 vCPUs (AMD EPYC), summing to 95 s.", "Our DFT code, r²SCAN relaxation, 6 runs (2 atoms): from 5 s (2,916 k-points, 5 steps) to 27 s (5,488 k-points, spin-polarised, 5 steps) on 4 vCPUs (AMD EPYC), summing to 94 s.", "Our DFT code, r²SCAN single point with band energies (2 atoms, 1,372 k-points, bands at 204 k-points): 4 s on 4 vCPUs (AMD EPYC).", "Our DFT code, r²SCAN single point with density of states (2 atoms, 4,000 k-points): 6 s on 4 vCPUs (AMD EPYC).", "Our DFT code, r²SCAN+SOC single point with density of states (2 atoms, 4,000 k-points): 12 s on 4 vCPUs (AMD EPYC).", "Together these used 15 vCPU-minutes."]}}